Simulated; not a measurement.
{"formula": "C5H8N6OS2", "space_group": "P-1", "property": "Bader charges", "method": {"name": "r²SCAN+rVV10, with Bader's analysis of the density", "program": "our DFT code", "known_error": "In our tests on over 100 crystals, our DFT code's and VASP's mean charges of an element differed by 0.01 e in the median, and by about 0.3 e at most, in perchlorates, where our DFT code's match a calculation with all the electrons."}, "notes": ["Sites are numbered by element in the order of the structure's list, and are given only where an element's atoms differ by 0.05 e or more.", "A Bader charge is not an oxidation state: in a salt it's usually smaller, and in an alloy it also counts how the atoms share the space.", "Our own script averages the atoms' charges, and gives any maximum of the density on a bond between two like atoms of a non-metal or metalloid to those atoms.", "The remaining notes are on the crystal's structure and ground state.", "In a crystal of molecules, the gap in r²SCAN+rVV10 was typically 35 to 45% narrower than by G₀W₀ in our tests."], "values": {"mean_charges_e": {"C": 0.9, "H": 0.32, "O": -1.24, "N": -1.18, "S": 0.62}, "charges_of_unlike_sites_e": {"C1": 0.36, "C2": 1.5, "C3": 1.16, "C4": 0.58, "C5": 0.92, "H1": 0.48, "H2": 0.05, "H3": 0.48, "H4": 0.04, "H5": 0.04, "H6": 0.5, "H7": 0.5, "H8": 0.48, "N1": -1.31, "N2": -0.87, "N3": -1.33, "N4": -0.87, "N5": -1.35, "N6": -1.35, "S1": -0.16, "S2": 1.39}, "mean_basin_volumes_Å3": {"C": 7.4, "H": 4.5, "O": 15.8, "N": 14.1, "S": 26.5}}, "structure": {"cell": {"a": 4.608, "b": 7.055, "c": 14.679, "alpha": 97.95, "beta": 91.83, "gamma": 98.35}, "sites": [["C", "2i", 0.0157, 0.2695, 0.1469], ["C", "2i", 0.2139, 0.8061, 0.3082], ["C", "2i", 0.2331, 0.9832, 0.1674], ["C", "2i", 0.3113, 0.8328, 0.2167], ["C", "2i", 0.4295, 0.7221, 0.5148], ["H", "2i", -0.0175, 0.1074, 0.2606], ["H", "2i", 0.0656, 0.7867, 0.9238], ["H", "2i", 0.073, 0.549, 0.4382], ["H", "2i", 0.1468, 0.6515, 0.8192], ["H", "2i", 0.2206, 0.3688, 0.145], ["H", "2i", 0.1837, 0.1196, 0.437], ["H", "2i", 0.2289, 0.161, 0.5571], ["H", "2i", 0.4818, 0.5949, 0.321], ["O", "2i", 0.0233, 0.8954, 0.3434], ["N", "2i", 0.058, 0.112, 0.1969], ["N", "2i", 0.2581, 0.6499, 0.438], ["N", "2i", 0.3105, 0.1774, 0.4945], ["N", "2i", 0.347, 0.6829, 0.3526], ["N", "2i", 0.3551, 0.9803, 0.0859], ["N", "2i", 0.4839, 0.7219, 0.1711], ["S", "2i", 0.3027, 0.6835, 0.6195], ["S", "2i", 0.4557, 0.1995, 0.926]], "relaxed_in": "r²SCAN+rVV10", "starting_structure": "a measured one from the Crystallography Open Database"}, "ground_state": {"method": "r²SCAN+rVV10", "program": "our DFT code", "energy_above_hull_meV_per_atom": 181, "magnetic_order": "none"}, "notes_on_the_results": {"notes": ["The basins leave out 3% of the cell, where the density is under 0.001 electrons per bohr³.", "The remaining notes are on the crystal's structure and ground state.", "Its volume ends 6% smaller than in the measured structure from which it began. The calculation leaves out thermal and zero-point expansion."]}, "run_times": {"this_property": ["Our DFT code, r²SCAN+rVV10 single point with Bader charges (44 atoms, 96 k-points): 35 s on 16 vCPUs (AMD EPYC)."]}}